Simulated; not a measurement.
{"formula": "Ba2Mn2Bi2O", "space_group": "P6_3/mmc", "property": "magnetic ground state among collinear orders", "method": {"name": "r²SCAN+rVV10", "program": "dft", "known_error": "On insulators without a U in our tests, it told rightly whether a magnet has a net moment or is an antiferromagnet in 124 of 135, missed measured ordered moments by 0.4 μB on average, and gave an order to 9 of 22 that really have none. Its competing phases and elements may have used one too. Put on one zero, their energies agreed within 0.13 meV per atom in nine of ten, but about one magnetic run in fifty ended in another state."}, "notes": ["The moments are spins alone, and a site's is that within a sphere whose radius is about 0.4 of its atom's shortest bond.", "The values with spin–orbit coupling rest on a further run, with no atom moved and the spins started along c. All the others leave it out.", "Without spin–orbit coupling, the gap in r²SCAN+rVV10 of a compound of Pb, Bi or Po can be far wider than the real one, as it is in PbTe and Bi₂Te₃.", "With spin–orbit coupling a gap in r²SCAN+rVV10 is usually too narrow, so it needn't be nearer the real one than the gap without."], "caution": "Some of these results are doubtful; see the notes after them.", "values": {"magnetic_order": "antiferromagnetic", "kind_of_order_is_decided_in_this_method": true, "net_moment_μB_per_formula_unit": 0.0, "site_moments_μB": {"Mn": [3.66, -3.66]}, "with_spin_orbit": {"sizes_of_spin_moments_μB": {"Mn": 3.66}}, "without_it_on_the_same_k_points": {"sizes_of_spin_moments_μB": {"Mn": 3.66}}, "list_of_orders": [{"order": "the ground state's order (spins opposed in all of the Mn–Mn pairs at 3.97 Å, 2/3 at 4.80 Å and 1/3 at 6.69 Å)", "energy_meV_per_magnetic_atom": -92}, {"order": "spins opposed in all of the Mn–Mn pairs at 3.97 Å, 2/3 at 4.80 Å and 2/3 at 6.69 Å", "energy_meV_per_magnetic_atom": -89}, {"order": "spins opposed in all of the Mn–Mn pairs at 3.97 Å, none at 4.80 Å and all at 6.69 Å", "energy_meV_per_magnetic_atom": -74}, {"order": "spins opposed in all of the Mn–Mn pairs at 3.97 Å, none at 4.80 Å and none at 6.69 Å", "energy_meV_per_magnetic_atom": -62}, {"order": "parallel spins", "energy_meV_per_magnetic_atom": 0}]}, "structure": {"cell": {"a": 4.787, "c": 19.991}, "sites": [["Ba", "2a", 0, 0, 0], ["Ba", "2b", 0, 0, 0.25], ["Mn", "4f", "1/3", "2/3", 0.1522], ["Bi", "4f", "1/3", "2/3", 0.6137], ["O", "2c", "1/3", "2/3", 0.25]], "relaxed_in": "r²SCAN+rVV10", "starting_structure": "a measured one from the Crystallography Open Database"}, "ground_state": {"method": "r²SCAN+rVV10", "program": "dft", "energy_above_hull_meV_per_atom": 0}, "notes_on_the_results": {"notes": ["By their coarse meshes of k-points, the list's energies can be several meV off.", "Spins are opposed in all of the Mn–Mn pairs at 3.91 Å and in 2/3 at 4.79 Å. The pairs that O bridges at over 140° are Mn–O–Mn at 3.91 Å (180°), all opposed.", "This is the lowest state found from nine collinear starts. The list's distances and energies, per Mn, are from rougher runs with fewer k-points, on the structure relaxed from parallel spins. With the two compared states relaxed and with the full k-points, this state lies 97 meV per Mn below parallel spins. The list leaves out further states, from −51 up. In the list, the states at −62 and 0 are metals.", "In its magnetic order, a distortion strains the crystal by up to 0.4% and shifts atoms by up to 0.02 Å, which is averaged out in the structure that is given.", "The ground state's band edges weren't searched for again with spin–orbit coupling, so its gap with that may be too wide."]}}